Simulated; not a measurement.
{"formula": "TlNi2S2", "space_group": "I4/mmm", "property": "electric field gradients and quadrupole couplings", "method": {"name": "r²SCAN", "program": "our DFT code", "known_error": "In our tests on 74 crystals, none a known magnet or with a U, 83 quadrupole couplings lay typically 10% from the measured ones, but small ones can be far off, and in four salts with nearly degenerate d orbitals Fe's Mössbauer splittings were mostly 1.6 to 3 times too large."}, "notes": ["The gradients are for atoms at rest. Vzz is the tensor's principal value of largest size. A coupling is the size of eQVzz/h, for the isotope's tabulated quadrupole moment Q (Stone, IAEA, INDC(NDS)-0833, 2021).", "Spin–orbit coupling is left out, which can move the gradients at and beside Tl. In our tests it moved some heavy elements' by next to nothing, and Bi's in Bi₂Se₃ by over half.", "The gradient at Ni is less sure than the known error says. In our repeats of gradients over 0.3 × 10²¹ V/m² that passed our other checks, our DFT code's and VASP's sizes differed by over a quarter at 17 of 48 sites of Ni and 12 of 44 of Ir, against 4% of all others.", "We haven't compared a gradient at Tl with measurement, so the known error doesn't cover it.", "The gradients are those of the magnetic state, whose order, uneven filling of the orbitals or slight distortion can give a site a gradient or an asymmetry that the structure's symmetry forbids. Where it makes a site's atoms differ, the largest is given. An NQR line leaves out the hyperfine field of that order, which would split it.", "The remaining notes are on the crystal's structure and ground state.", "r²SCAN can give a metal moments that are too large, or that the real one lacks, and can choose the wrong order."], "caution": "Some of these results are doubtful; see the notes after them.", "structure": {"cell": {"a": 3.671, "c": 13.64}, "sites": [["Tl", "2a", 0, 0, 0], ["Ni", "4d", 0, 0.5, 0.25], ["S", "4e", 0, 0, 0.3484]], "relaxed_in": "r²SCAN", "starting_structure": "a measured one from the Crystallography Open Database"}, "values": {"sites": {"Tl": {"Vzz_1e21_V_per_m2": 0.16, "asymmetry": 0.0}, "Ni": {"Vzz_1e21_V_per_m2": -2.57, "asymmetry": 0.0, "isotope": "61Ni", "quadrupole_coupling_size_MHz": 10.1, "highest_NQR_line_MHz": 5.03}, "S": {"Vzz_1e21_V_per_m2": -2.34, "asymmetry": 0.0, "Vzz_axis": "along c", "isotope": "33S", "quadrupole_coupling_size_MHz": 3.93, "highest_NQR_line_MHz": 1.96}}}, "ground_state": {"method": "r²SCAN", "program": "our DFT code", "energy_above_hull_meV_per_atom": 55, "magnetic_order": "antiferromagnetic", "kind_of_order_is_decided_in_this_method": false}, "notes_on_the_results": {"notes": ["By Löwdin's projections, S's p orbital along the axis of Vzz holds 1.60 electrons, and the two across it 1.56 each on average. These counts move charge from anions to cations, so they compare only between sites with like neighbours, and to about 0.03 electron. In our tests an imbalance of under 0.2 electron followed the gradient poorly.", "At Tl and Ni, a coarser mesh of k-points may change the gradient by up to a quarter, or by 0.04 × 10²¹ V/m² where it is small.", "The remaining notes are on the crystal's structure and ground state.", "Its cell's c ends 7% longer than in the measured structure from which it began, which is beyond the usual error.", "The magnetic order is undecided, since the lowest states are too close to rank with confidence."]}, "run_times": {"this_property": ["Our DFT code, r²SCAN single point with electric field gradients, 2 runs (10 atoms, spin-polarised): 41 s (972 k-points) and 61 s (2,048 k-points) on 16 vCPUs (AMD EPYC).", "Our DFT code, r²SCAN single point (10 atoms, 512 k-points, spin-polarised): 27 s on 16 vCPUs (AMD EPYC).", "Together these used 34 vCPU-minutes."]}}